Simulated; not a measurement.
{"formula": "CaZnSb2", "space_group": "Pnma", "property": "Mössbauer parameters", "of": {"nucleus": "121Sb"}, "method": {"name": "r²SCAN+rVV10", "program": "dft", "known_error": "In our tests its isomer shifts missed 16 measured ones by 0.5 mm/s on average, and its quadrupole couplings missed 83 measured ones of various elements, three of them Sb's, by 10% in the median."}, "notes": ["The parameters are for atoms at rest. Velocities are for the γ ray of 37.13 keV. The coupling is eQVzz, for the ground level's tabulated quadrupole moment Q of −543 mb (Stone, IAEA, INDC(NDS)-0833, 2021). A site's number counts its element's sites in the structure's order.", "The isomer shift is against InSb, from the density at the nucleus by a straight line that is fitted to the measured shifts of 16 sites. In our tests that line put InSb itself at +0.47 mm/s, and not at zero. How well it ranks similar crystals hasn't been tested.", "Spin–orbit coupling is left out, which can move the gradients at and beside Sb. In our tests it moved some heavy elements' by next to nothing, and Bi's in Bi₂Se₃ by over half."], "structure": {"cell": {"a": 21.848, "b": 4.303, "c": 4.322}, "sites": [["Ca", "4c", 0.1144, 0.25, 0.2329], ["Zn", "4c", 0.25, 0.25, 0.7331], ["Sb", "4c", 0.0011, 0.25, 0.7261], ["Sb", "4c", 0.3282, 0.25, 0.2334]], "relaxed_in": "r²SCAN+rVV10", "starting_structure": "a guess, made by putting other elements into another crystal's structure, and relaxing or resizing it with learned potentials"}, "values": {"sites": {"Sb1": {"isomer_shift_mm_per_s": -1.11, "quadrupole_coupling_mm_per_s": 18.75, "Vzz_1e21_V_per_m2": -42.8, "asymmetry": 0.12, "Vzz_axis": "along a"}, "Sb2": {"isomer_shift_mm_per_s": 0.54, "quadrupole_coupling_mm_per_s": -1.1, "Vzz_1e21_V_per_m2": 2.52, "asymmetry": 0.25, "Vzz_axis": "along a"}}, "mean_isomer_shift_mm_per_s": -0.28}, "ground_state": {"method": "r²SCAN+rVV10", "program": "dft", "energy_above_hull_meV_per_atom": 16, "magnetic_order": "none"}, "notes_on_the_results": {"notes": ["By Löwdin's projections, Sb1's valence shell holds 1.68 s and 3.52 p electrons, of which the p orbital along the axis of Vzz holds 1.52 electrons, and the two across it 1.00 each on average; Sb2's valence shell holds 1.71 s and 4.36 p electrons, of which the p orbital along the axis of Vzz holds 1.45 electrons, and the two across it 1.45 each on average. These counts move charge from anions to cations, so they compare only between sites with like neighbours, and to about 0.03 electron. In our tests such counts followed large changes of a gradient, but not always those of about 10%. In a few test crystals an s electron was worth about −19 mm/s of shift, and a p electron +1."]}, "run_times": {"this_property": ["r²SCAN+rVV10 single point with electric field gradients, 2 runs (16 atoms): 17 s (252 k-points) and 23 s (484 k-points) on 16 vCPUs (AMD EPYC).", "r²SCAN+rVV10 single point (16 atoms, 252 k-points): 28 s on 16 vCPUs (AMD EPYC).", "Together these used 18 vCPU-minutes."]}}